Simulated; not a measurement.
{"formula": "GaAlAs2", "space_group": "P-4m2", "property": "core-level binding energy in X-ray photoemission", "of": {"line": "Al 2p3/2"}, "method": {"name": "HSE06 without the valence electrons' spin–orbit coupling, with a core electron taken out of one atom in a supercell of 32 atoms, and the valence electrons relaxed (ΔSCF)", "program": "dft", "known_error": "In our tests without moments, this calculation in HSE06 missed 25 measured lines of B to Ti by 0.45 eV on average, mostly on the low side."}, "notes": ["The hole leaves the supercell charged. The DFT code adds 0.24 eV for its periodic images, with the electrons' permittivity of 9.7 that it gives in r²SCAN.", "Counted from the valence band's top, an energy tells as much of that top as of the atom's charge, and a spectrum that is counted from the Fermi level would lie higher.", "The energies are the calculation's own, with no measured line to set their scale. In the supercell, the DFT code's search for a lower state of the electrons was off. Satellites, vibrations and surfaces are left out.", "The remaining notes are on the crystal's structure and ground state.", "The gap in r²SCAN is typically 20 to 30% too narrow, by our tests."], "structure": {"cell": {"a": 4.013, "c": 5.668}, "sites": [["Ga", "1a", 0, 0, 0], ["Al", "1c", 0.5, 0.5, 0.5], ["As", "2g", 0, 0.5, 0.2507]], "relaxed_in": "r²SCAN", "starting_structure": "a calculated one from the Open Quantum Materials Database"}, "values": {"binding_energy_from_the_valence_band_top_eV": 72.75, "counted_from": "the valence band's top"}, "ground_state": {"method": "r²SCAN", "program": "dft", "energy_above_hull_meV_per_atom": 4, "magnetic_order": "none"}, "notes_on_the_results": {"notes": ["The same calculation in plain r²SCAN gives 74.48 eV. Part of that difference is the core's own, and alike in all of the element's crystals."]}, "run_times": {"this_property": ["HSE06 single point (4 atoms, 128 k-points): 12 s on 16 vCPUs (AMD EPYC).", "r²SCAN DFPT permittivity and Born charges with their ground state (4 atoms, 245 k-points, 968-point k-mesh for the density and further k-points of its own for the field's response): 42 s on 4 vCPUs (AMD EPYC).", "pydefect, image-charge correction: 2 s on 4 vCPUs (Intel Xeon).", "HSE06 ΔSCF core-level binding energy from a ground state and a spin-polarised core-hole run (32 atoms, 16 k-points): 14 min on 16 vCPUs (AMD EPYC).", "r²SCAN single point (4 atoms, 128 k-points): 6 s on 4 vCPUs (AMD EPYC).", "r²SCAN ΔSCF core-level binding energy from a ground state and a spin-polarised core-hole run (32 atoms, 16 k-points): 31 s on 16 vCPUs (AMD EPYC).", "Together these used 3.9 vCPU-hours."]}}